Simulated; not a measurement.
{"formula": "Sb2O3", "space_group": "Pccn", "property": "Seebeck coefficient against doping and temperature", "of": {"carriers": "holes"}, "method": {"name": "Boltzmann equation at a constant relaxation time, on HSE06's bands with spin–orbit coupling, as our own script fitted them to its levels and r²SCAN's", "program": "The DFT code and BoltzTraP2 26.3.1", "known_error": "In our only tests with gaps over 1 eV in r²SCAN, on three oxides and TiCoSb, whose gaps reach 2.2 eV, it fell short of all 14 measured coefficients, typically by a third. Our checks add no k-points between the lines that a note describes, so a value can occasionally be off by several times what they show, above all where many bands cross near an edge, as in a supercell."}, "notes": ["Each mass is that of one parabolic band with as many holes and the same conductivity or Seebeck coefficient.", "The values without an axis are for grains of all orientations side by side.", "While one sign of carrier conducts, the coefficient depends on how the relaxation time changes with energy, and not on its length. The second set of values has scattering in proportion to the density of states, which in doped crystals missed measurements by more, nearly always falling short, and sometimes had the wrong sign.", "Doping only moves the Fermi level in the static crystal's bands, which is crude at 10²¹ per cm³. Phonon drag and polarons are left out, and whether the crystal can be so doped or so heated isn't calculated.", "The remaining notes are on the crystal's structure and ground state.", "The gap in r²SCAN is typically 20 to 30% too narrow, by our tests."], "caution": "The crystal's structure or ground state is in some doubt; see the notes after the results.", "values": {"net_doping_per_cm3": [1e+18, 1e+19, 1e+20, 1e+21], "seebeck_coefficient_microvolt_per_K": {"300 K": [498, 302, 130, 53], "600 K": [604, 407, 221, 95], "900 K": [675, 477, 286, 130]}, "seebeck_coefficient_with_scattering_by_density_of_states_microvolt_per_K": {"300 K": [443, 248, 79, 15], "600 K": [532, 335, 148, 43], "900 K": [594, 396, 205, 72]}, "seebeck_coefficient_by_axis_microvolt_per_K": {"a": {"300 K": [504, 308, 136, 54], "600 K": [613, 416, 229, 97], "900 K": [682, 485, 292, 132]}, "b": {"300 K": [487, 291, 115, 20], "600 K": [574, 377, 188, 56], "900 K": [633, 436, 243, 96]}, "c": {"300 K": [508, 313, 142, 69], "600 K": [630, 433, 248, 113], "900 K": [703, 505, 313, 144]}}, "conductivity_over_relaxation_time_1e18_per_ohm_m_s": {"300 K": [0.025, 0.25, 2.3, 15], "600 K": [0.021, 0.21, 2.0, 15], "900 K": [0.018, 0.18, 1.7, 15]}, "conductivity_over_relaxation_time_by_axis_1e18_per_ohm_m_s": {"a": {"300 K": [0.022, 0.22, 2.1, 16], "600 K": [0.02, 0.2, 1.9, 16], "900 K": [0.018, 0.18, 1.7, 15]}, "b": {"300 K": [0.032, 0.32, 2.7, 10], "600 K": [0.023, 0.23, 2.0, 9.8], "900 K": [0.017, 0.17, 1.5, 9.2]}, "c": {"300 K": [0.021, 0.21, 2.0, 20], "600 K": [0.02, 0.2, 2.0, 20], "900 K": [0.02, 0.2, 2.0, 20]}}, "fermi_level_below_the_valence_band_top_eV": {"300 K": [-0.09, -0.02, 0.06, 0.25], "600 K": [-0.23, -0.11, 0.02, 0.23], "900 K": [-0.41, -0.23, -0.04, 0.21]}, "conductivity_mass_in_electron_masses": {"300 K": [1.1, 1.1, 1.2, 1.8], "600 K": [1.3, 1.4, 1.4, 1.9], "900 K": [1.6, 1.6, 1.6, 1.9]}, "seebeck_mass_in_electron_masses": {"300 K": [1.0, 1.0, 1.1, 1.8], "600 K": [1.2, 1.2, 1.2, 1.7], "900 K": [1.4, 1.4, 1.4, 1.7]}, "highest_power_factor_over_relaxation_time_1e10_W_per_m_K2_s": {"300 K": 4.3, "600 K": 14, "900 K": 25}, "doping_at_that_power_factor_per_cm3": {"300 K": 1e+21, "600 K": 1e+21, "900 K": 1e+21}, "seebeck_coefficient_at_that_power_factor_microvolt_per_K": {"300 K": 53, "600 K": 95, "900 K": 130}, "with_a_coefficient_of_at_least_100_microvolt_per_K": {"highest_power_factor_over_relaxation_time_1e10_W_per_m_K2_s": {"300 K": 3.8, "600 K": 14}, "doping_at_that_power_factor_per_cm3": {"300 K": 9e+19, "600 K": 9e+20}, "seebeck_coefficient_at_that_power_factor_microvolt_per_K": {"300 K": 137, "600 K": 101}}, "gap_of_these_bands_eV": 3.18}, "structure": {"cell": {"a": 5.029, "b": 12.519, "c": 5.438}, "sites": [["Sb", "8e", 0.0465, 0.1274, 0.1786], ["O", "4c", 0.25, 0.25, 0.5247], ["O", "8e", 0.152, 0.0592, 0.8567]], "relaxed_in": "r²SCAN", "starting_structure": "a measured one from the Crystallography Open Database"}, "ground_state": {"method": "r²SCAN", "program": "dft", "energy_above_hull_meV_per_atom": 0, "magnetic_order": "none"}, "notes_on_the_results": {"notes": ["The bands are r²SCAN's, corrected by a fit to HSE06's own levels at 48 k-points. Near the edges the fit misses a point that is left out of it by about 8 meV, on average.", "The bands have a gap of 3.18 eV, against a gap of 2.65 eV in r²SCAN with spin–orbit coupling.", "The sums count the calculated bands' states within 1.2 eV of the band edges, with BoltzTraP2's limit on the Fermi function's argument (fd._FD_XMAX) set to 60. For the second set, our script finds the mean squared velocity at each energy in bins of 0.005 meV, on up to eight randomly shifted k-meshes.", "BoltzTraP2 interpolated the bands from 473 k-points that symmetry leaves distinct, and misses further points near the edges by about 1 meV. The crystal's lattice planes lie up to 12.5 Å apart, so each k-point near a band edge was put on a line of 16 across the zone, at right angles to those planes. As a check, the sums were repeated with lines of half as many, and with a Fourier series that is smoother from one line to the next, each time with other random shifts. That changes the given tables of Seebeck coefficients and conductivities by 5% or less, with a coefficient's size taken as at least 86 μV/K and at most 500.", "The highest power factor is sought among the dopings of 10¹⁷ to 10²¹ per cm³ that give the coefficient the carriers' own sign, and leave the Fermi level within 0.5 eV of the gap. At 300, 600 and 900 K it is still rising at one of those limits. At 300 and 600 K its coefficient is under 100 μV/K in size, so the carriers' own conduction of heat would leave a poor thermoelectric.", "The remaining notes are on the crystal's structure and ground state.", "The crystal's relaxation moved far from the starting structure."]}, "run_times": {"this_property": ["r²SCAN+SOC single point with band energies, 10 runs (20 atoms, 36 k-points): from 13 s (bands at 6 k-points) to 4.0 min (bands at 75 k-points) on 16 vCPUs, summing to 12 min.", "Gaussian-process model of a hybrid's correction to the bands, 4 runs: 1 to 2 s each on 4 vCPUs (Intel Xeon), summing to 5 s.", "HSE06+SOC single point with band energies, 4 runs (20 atoms, 12 k-points, light settings): from 1.7 min (bands at 9 k-points) to 2.6 min (bands at 12 k-points) on 32 vCPUs (AMD EPYC), summing to 8.6 min.", "BoltzTraP2, band interpolation and Boltzmann transport, 3 runs (20 atoms, 8 bands): from 15 s (256 irreducible k-points) to 17 s (473 irreducible k-points) on 4 vCPUs (AMD EPYC), summing to 49 s.", "Together these used 7.8 vCPU-hours."]}}